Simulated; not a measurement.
{"formula": "Sc2Ge", "space_group": "Pnma", "property": "relaxed structure and formation energy", "method": {"name": "r²SCAN", "program": "dft", "known_error": "On alloys and other crystals with few anions or none in our tests, it missed measured formation enthalpies by 0.05 eV per atom and volumes by 1.5% on average. Its competing phases and elements may have used any of our builds. Put on one zero, their energies agreed within 0.13 meV per atom in nine of ten, but about one magnetic run in fifty ended in another state."}, "notes": ["A learned potential took the relaxation's first steps, and DFT finished it. No distortion of lower symmetry was looked for, except any that an order of spins or orbitals brings, so the crystal may be unstable against one.", "The hull is built from a list of measured and predicted phases of these elements, in the same method. Most of those were relaxed by a learned potential and then loosely by DFT, which in a few left the potential's cell as it was.", "In our tests the cohesive energies of 22 transition metals missed by 0.4 eV per atom on average, and a compound carries its elements' errors in proportion.", "The states at the Fermi level are averaged over about 0.1 eV.", "A label such as Sc1 counts that element's sites, in the structure's order.", "The formation energy is relative to hcp Sc (ferromagnetic in r²SCAN, unlike the real metal; the moments lower that metal by about 40 meV per Sc atom) and diamond Ge.", "Our list of phases has no other structure of this formula, so none was compared."], "structure": {"cell": {"a": 6.173, "b": 4.231, "c": 9.273}, "sites": [["Sc", "4c", 0.0621, 0.25, 0.2081], ["Sc", "4c", 0.1677, 0.25, 0.5444], ["Ge", "4c", 0.2157, 0.25, 0.8631]], "relaxed_in": "r²SCAN", "before_relaxation": {"source": "a calculated one from the Open Quantum Materials Database", "space_group": "Pnma", "cell": {"a": 6.148, "b": 4.31, "c": 9.125}, "sites": [["Sc", "4c", 0.0663, 0.25, 0.2034], ["Sc", "4c", 0.1629, 0.25, 0.5468], ["Ge", "4c", 0.2076, 0.25, 0.8675]]}}, "values": {"formation_energy_eV_per_atom": -0.736, "energy_above_hull_meV_per_atom": 81, "cohesive_energy_eV_per_atom": 4.71, "band_gap_eV": 0.0, "states_at_fermi_level_per_eV_per_atom": 0.42, "unenhanced_sommerfeld_coefficient_mJ_per_K2_per_mol_of_atoms": 1.0, "density_g_per_cm3": 4.46, "volume_Å3_per_atom": 20.18, "magnetic_order": "none", "dimensions_of_bonding": 3, "is_polar": false, "nearest_neighbours_Å": {"Sc–Ge": 2.8}, "neighbours": {"Sc1": "5 Ge (2 at 2.80, 2 at 2.90 and 1 at 3.34 Å) and 8 Sc at 3.09 to 3.43 Å", "Sc2": "5 Ge (4 at 2.80 to 2.97 and 1 at 3.49 Å) and 8 Sc at 3.07 to 3.43 Å", "Ge": "10 Sc (8 at 2.80 to 2.97 and 2 at 3.34 to 3.49 Å)"}, "shortest_distances_of_other_pairs_Å": {"Ge–Ge": 3.73}, "lowest_mixture_of_other_formulas": [{"formula": "Sc5Ge3", "space_group": "P6_3/mcm", "share_of_atoms": 0.889, "formation_energy_eV_per_atom": -0.919, "structure_is_from": "the Materials Project"}, {"formula": "Sc", "share_of_atoms": 0.111}], "energy_above_that_mixture_meV_per_atom": 81}, "notes_on_the_results": {"notes": ["No lower state came from starting with parallel or opposed spins. The first, coarse run had moments, which died in the relaxation."]}, "run_times": {"relaxation_and_ground_state": ["The learned potential PET-MAD, first guess at the structure, which DFT may not use (12 atoms): 14 s on 4 vCPUs (AMD EPYC).", "r²SCAN single point, 4 runs (12 atoms): from 14 s (210 k-points, light settings) to 25 s (360 k-points) on 4 vCPUs (AMD EPYC), summing to 78 s.", "r²SCAN single point, 8 runs (spin-polarised, light settings): from 10 s (12 atoms, 210 k-points) to 41 s (24 atoms, 112 k-points) on 16 vCPUs, summing to 2.8 min.", "r²SCAN relaxation, 2 runs (12 atoms, 144 k-points, spin-polarised, 9 steps): 27 to 28 s each on 16 vCPUs (AMD EPYC).", "r²SCAN single point with band energies (12 atoms, 210 k-points, bands at 180 k-points): 12 s on 16 vCPUs (Intel Xeon).", "Together these used 68 vCPU-minutes."]}}